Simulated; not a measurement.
{"formula": "Ti4Sb2N", "space_group": "Pbam", "property": "magnetic ground state among collinear orders", "method": {"name": "r²SCAN", "program": "dft", "known_error": "On metals with no moment on V to Ni or in an f shell in our tests, it told rightly whether a magnet has a net moment or is an antiferromagnet in 4 of 7, gave moments to 7 of 18 that have no magnetic order, and made weak magnets' moments several times too large. Its competing phases and elements may have used any of our builds. Put on one zero, their energies agreed within 0.13 meV per atom in nine of ten, but about one magnetic run in fifty ended in another state."}, "notes": ["The moments are spins alone, and a site's is that within a sphere whose radius is about 0.4 of its atom's shortest bond.", "A label such as Ti1 counts that element's sites, in the structure's order.", "The values with spin–orbit coupling rest on a further run, with no atom moved and the spins started along c. All the others leave it out."], "caution": "Some of these results are doubtful; see the notes after them.", "values": {"magnetic_order": "antiferromagnetic", "kind_of_order_is_decided_in_this_method": false, "net_moment_μB_per_formula_unit": 0.0, "site_moments_μB": {"Ti1": [0.14, -0.14], "Ti2": [0.06, -0.06]}, "with_spin_orbit": {"sizes_of_spin_moments_μB": {"Ti": 0.11}}, "without_it_on_the_same_k_points": {"sizes_of_spin_moments_μB": {"Ti": 0.11}}, "list_of_orders": [{"order": "the ground state's order (spins opposed in all of the Ti1–Ti1 pairs at 5.07 Å)", "energy_meV_per_magnetic_atom": -5.1}, {"order": "parallel spins", "energy_meV_per_magnetic_atom": -3.4}, {"order": "no moments", "energy_meV_per_magnetic_atom": 0}]}, "structure": {"cell": {"a": 6.931, "b": 10.047, "c": 3.394}, "sites": [["Ti", "4g", 0.1692, 0.0657, 0], ["Ti", "4h", 0.1257, 0.8194, 0.5], ["Sb", "4g", 0.0635, 0.3489, 0], ["N", "2b", 0, 0, 0.5]], "relaxed_in": "r²SCAN", "starting_structure": "a calculated one from the Alexandria database"}, "ground_state": {"method": "r²SCAN", "program": "dft", "energy_above_hull_meV_per_atom": 80}, "notes_on_the_results": {"notes": ["By their coarse meshes of k-points, the list's energies can be several meV off.", "The magnetic order is undecided, since the lowest states are too close to rank with confidence. One of them has a net moment of 0.5 μB per formula unit, and the values are for another. Spins are parallel out to 4.77 Å, and opposed in all of the Ti1–Ti1 pairs at 5.07 Å and in all at 5.15 Å. The spins form (010) layers 1.3 to 3.7 Å apart, two up and two down. The pairs that N bridges at over 140° are Ti–N–Ti at 4.33 Å (180°), all parallel. DFT often gives a metal weak moments that the real one lacks, so this one's may not be real.", "This is the lowest state found from nine collinear starts. The list's distances and energies, per magnetic atom, are from rougher runs with fewer k-points, on the structure relaxed from parallel spins. With the full k-points, and relaxed only where that promised a gain, this state lies 2.0 meV per magnetic atom below parallel spins. Relaxing this order promised next to no gain, so its structure is the one to which the parallel start relaxed. The atoms that count as magnetic here are half of the Ti."]}}